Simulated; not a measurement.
{"property": "binding of a point defect to a dislocation", "host": "BP", "host_structure": "zinc-blende", "dislocation": "30° Shockley partial", "burgers_vector": "1/6⟨112⟩, 1.85 Å long", "line": "⟨110⟩", "glide_plane": "{111}", "core": "P core", "form": "glide set, with its core atoms paired along the line", "defect": "Mg in place of B", "series": ["Substitutes for B, and its vacancy, at the 30° Shockley partial (P core) in BP, by defect", "Mg in place of B at the dislocations of BP, by dislocation"], "definition": "The defect's energy in the perfect crystal less that at its best place found at the core, each over the same cell without it, so that a positive value means attraction. The defect is defined by the atoms added and removed, and may take any shape. The main value has the Fermi level at the middle of each method's own gap, and on each side the charge that HSE06 makes stable there, among those found. The cores' own bands keep their filling.", "cell": "A periodic cell of 576 atoms, 12.8 Å long along the line, has two straight dislocations of opposite sign, joined by a ribbon of intrinsic stacking fault. Each lies 15 Å from the nearest other, and the cell was strained to cancel its mean stress, except along the line. The two cores are chemically unlike, and can carry opposite charges, which shifts each one's electrostatic potential. One dislocation takes the defect.", "method": "Plane-wave PAW DFT in our DFT code, at 0 K, with no vibrations or spin–orbit coupling. Every run has a cutoff of 330 eV (the middle of its fade, and below the program's default for many elements) and Gaussian smearing of 0.01 eV. r²SCAN relaxed the structures, at its own lattice. The values in HSE06 and a dielectric-dependent r²SCAN hybrid (11.4% exact exchange, which is 1/ε∞ in r²SCAN) are single points on those. Each supercell's energy follows our DFT code's search for lower electronic states, magnetic ones included. The reference is a perfect supercell of 576 atoms with the same length along the line. Forces are under 0.02 eV/Å, at the k-point (¼, ¼, ¼). Charged cells have Kumagai and Oba's correction, with r²SCAN's static permittivity (a mean of 8.8), and the two cells are aligned by the potential at the atoms farthest from the cores. A charge counts only where our own test finds its carriers bound to the defect, and not spread through the cell or along a core. A carrier that only a hybrid's own relaxation would trap is missed.", "search": "At the core the learned potential PET-MAD made 68 relaxations, from unlike sites and from random leaps. At each charge of the main search another learned potential relaxed 48 starts. DFT relaxed 13 structures: the lowest of those and some sites picked for their strain or bonding, and at other charges its own lowest and some with a bond opened. The perfect crystal was searched likewise, with 7 in DFT.", "known_errors": "This kind of calculation missed its small check against measurements. In Si, r²SCAN binds neutral O 44% and neutral B 90% more strongly than measured, and neutral Au 53% more weakly, though measurements average over sites. A weaker check of sites, mostly against images of nitride alloys, passed with 9 of 10: in eight cases in GaN, AlN and diamond (four from one experiment) r²SCAN puts the solute on the observed side of the core, as its size alone would, and in GaN it picks the dislocation that gathers more Al, but not the one that gathers more Mg. Binding energies in other hosts, and the charge levels, are unchecked. In 15 repeats, a cell with 1.8 times the atoms changed r²SCAN's binding by 0.025 eV (3%) on average, and by up to 0.08 eV (20%) for a charged dopant in GaAs. In 5, a longer line changed it by 0.016 eV (1%) on average. In 29 random cases, two searches from different seeds, one twice as wide and neither with exchanges of atoms, gave main values within 0.05 eV in 25. For a vacancy and an interstitial in SiC they differed by 0.6 and 0.7 eV (19 and 66%). In 6 cases the energy at some charge differed by over 0.1 eV, so the other charges and the levels are less sure. On 67 bindings in 14 semiconductors, r²SCAN in VASP differed by 0.024 eV (2%) on average, and at most by 0.18 eV (43%), for Cu in InP. That leaves out five in which VASP ended in another spin state, and those in which it gave no value. In 58 tests of r²SCAN, PBEsol and RPBE on small cells, these settings gave forces within 0.5% of those at 600 eV with the default cores.", "doubts": ["A charged defect's binding here includes the electrostatic potential of a charged line, which depends on the distance to the other core, and in a real crystal on its screening."], "charge": {"at_the_core": -1, "in_the_perfect_crystal": -1}, "binding_energy_eV": {"r²SCAN": 1.77, "HSE06": 1.79, "dielectric-dependent r²SCAN hybrid": 1.81}, "agreement": "All find attraction. They span 0.04 eV, or 2% of their mean size.", "by_charge": {"+3": {"r²SCAN at the core": "not calculated", "r²SCAN in the perfect crystal": "leaves holes in a band"}, "+1": {"r²SCAN at the core": "leaves holes in a band", "r²SCAN in the perfect crystal": "4 P at 2.28–2.29 Å, 0.0 μB, and metastable, as freeing carriers to a band gains 0.05 eV"}, "0": {"r²SCAN at the core": "4 P at 2.31–2.36 Å, 1.0 μB", "r²SCAN in the perfect crystal": "4 P at 2.27–2.29 Å, 1.0 μB", "binding_eV": {"r²SCAN": 1.78, "HSE06": 1.78}}, "−1": {"r²SCAN at the core": "4 P at 2.31–2.33 Å, 0.0 μB", "r²SCAN in the perfect crystal": "4 P at 2.27 Å, 0.0 μB", "binding_eV": {"r²SCAN": 1.77, "HSE06": 1.79}}}, "charge_levels": {"about": "Transitions between the charges that count, in eV above the perfect crystal's valence edge, so with no shallow, hydrogen-like ones. HSE06 has only the charges that r²SCAN makes stable, or nearly so, in or near its gap, at the core or in the crystal. The core's are given only within the window in which the clean core stays neutral, as judged by the clean array's bands and by opening a bond to trap two carriers.", "r²SCAN": {"crystal's_gap": 1.42, "in_the_perfect_crystal": {"0/−1": 0.22}, "window": [0.15, 1.15], "at_the_core": {"0/−1": 0.23}, "binding_eV_with_the_Fermi_level_at_the_window's_ends": [1.78, 1.77]}, "HSE06": {"crystal's_gap": 1.96, "in_the_perfect_crystal": {"0/−1": 0.33}, "window": [0.16, 1.68], "at_the_core": {"0/−1": 0.32}, "binding_eV_with_the_Fermi_level_at_the_window's_ends": [1.78, 1.79]}}, "by_place": {"about": "r²SCAN's binding at each unlike place that it relaxed, with the charge −1 there and in the perfect crystal.", "columns": ["x from the core's middle (Å)", "y", "the clean site's volume (% over the crystal's)", "nearest atoms", "binding (eV)"], "rows": [[0.3, 2.5, 7.0, "4 P at 2.31–2.33 Å", 1.77], [0.3, 2.5, 5.9, "4 P at 2.31–2.32 Å", 1.76], [-1.7, 0.0, 7.5, "4 P at 2.28–2.33 Å", 1.52], [1.5, 0.0, 7.2, "4 P at 2.27–2.34 Å", 1.45], [-6.5, -7.9, 0.0, "4 P at 2.27 Å", -0.01, "between the dislocations"], [0.8, -5.6, -3.3, "4 P at 2.24–2.28 Å", -0.59]]}, "structures_in_r²SCAN": {"about": "Of the main states. Atoms are given in Å from the guest, with z along the line, and at the core y normal to {111}. The crystal's nearest neighbours are 1.96 Å apart. A Löwdin charge depends on its basis, and suits only a comparison of the two places.", "clean_core": {"period_ang": 6.42, "in_6.42_ang_of_line": {"rings_of_3_4_5_or_7_atoms": {"5": 3}, "atoms_without_their_four_usual_neighbours": {"P bonded to 3 B and 1 P": 2}}, "shortest_and_longest_bonds_ang": {"B–P": [1.9, 2.08], "P–P": [2.35, 2.35]}, "least_and_greatest_bond_angle_deg": [92, 123]}, "at_the_core": {"ang_from_the_core's_middle": 2.5, "side": "away from the extra half-plane (stretched)", "clean_site's_Voronoi_volume_percent_over_the_crystal's": 7.0, "clean_site's_neighbours": {"P": 4}, "electron's_potential_energy_at_the_clean_site_over_the_far_atoms'_eV": -0.64, "nearest_atoms": "4 P at 2.31–2.33 Å", "ang_off_its_site": 0.26, "host_atoms_that_moved_over_0.3_bonds": 0, "Lowdin_charge_e": 1.46, "moment_added_to_the_cell_muB": 0.0, "charge_correction_eV": 0.1, "atoms": ["Mg 0.00 0.00 0.00", "P 1.24 -0.62 -1.85", "P -2.12 -0.66 -0.66", "P 1.35 -0.72 1.74", "P 0.14 2.31 -0.29", "B -2.78 0.11 1.04", "B 0.18 0.04 3.06", "B -0.81 2.80 1.31", "B 1.40 -2.55 -1.45", "P -1.79 -0.55 2.66", "B 0.13 0.06 -3.43", "B -2.06 -2.59 -0.92", "B 2.04 2.80 -0.17", "B 3.05 0.11 -1.68", "B 3.10 0.09 1.62", "B -0.83 2.81 -1.94", "B 1.37 -2.62 1.92"]}, "in_the_perfect_crystal": {"nearest_atoms": "4 P at 2.27 Å", "ang_off_its_site": 0.01, "host_atoms_that_moved_over_0.3_bonds": 0, "Lowdin_charge_e": 1.46, "moment_added_to_the_cell_muB": 0.0, "charge_correction_eV": 0.1, "atoms": ["Mg 0.00 0.00 0.00", "P 1.09 -0.77 1.84", "P 1.09 -0.77 -1.84", "P -2.14 -0.77 0.00", "P 0.01 2.27 0.00", "B 0.02 -0.01 3.26", "B 0.02 -0.01 -3.27", "B -2.84 -0.01 1.63", "B -2.84 -0.01 -1.64", "B -0.93 2.68 1.63", "B -0.93 2.68 -1.64", "B -1.89 -2.69 0.00", "B 1.90 2.68 0.00", "B 0.97 -2.69 1.65", "B 2.86 -0.01 1.64", "B 0.97 -2.69 -1.65", "B 2.86 -0.01 -1.65"]}}, "run_times": ["r²SCAN relaxation of the host alone in the dipole's cell, with a search for lower electronic states, in our DFT code (576 atoms): 23 s on one H100.", "a search of a defect's sites and shapes, with the learned potential PET-MAD, 2 runs (576 atoms): 434 to 493 s each on 16 vCPUs (AMD EPYC 9755).", "r²SCAN relaxation of the defect in the dipole's cell, with a search for lower electronic states, in our DFT code, 13 runs (576 atoms): 19 to 34 s each on one H100.", "relaxations with a learned potential, and not DFT, 7 runs (576 atoms): 4 to 10 s each on one shared H100.", "HSE06 single point of the defect in the dipole's cell, with a search for lower electronic states, in our DFT code, 2 runs (576 atoms): 33 to 42 s each on one H100.", "HSE06 single point of the host alone in the dipole's cell, with a search for lower electronic states, in our DFT code (576 atoms): 33 s on one H100.", "r²SCAN relaxation of carriers that the clean core traps, in the dipole's cell, with a search for lower electronic states, in our DFT code, 2 runs (576 atoms): 20 to 26 s each on one H100.", "HSE06 single point of carriers that the clean core traps, in the dipole's cell, with a search for lower electronic states, in our DFT code (576 atoms): 36 s on one H100.", "dielectric-dependent r²SCAN hybrid single point of the defect in the dipole's cell, with a search for lower electronic states, in our DFT code (576 atoms): 53 s on one H100.", "dielectric-dependent r²SCAN hybrid single point of the host alone in the dipole's cell, with a search for lower electronic states, in our DFT code (576 atoms): 44 s on one H100.", "r²SCAN relaxation of the host alone in the perfect supercell, with a search for lower electronic states, in our DFT code (576 atoms): 20 s on one H100.", "r²SCAN relaxation of the defect in the perfect supercell, with a search for lower electronic states, in our DFT code, 7 runs (576 atoms): 20 to 53 s each on one H100.", "HSE06 single point of the defect in the perfect supercell, with a search for lower electronic states, in our DFT code, 3 runs (576 atoms): 38 to 125 s each on one H100.", "HSE06 single point of the host alone in the perfect supercell, with a search for lower electronic states, in our DFT code (576 atoms): 32 s on one H100.", "dielectric-dependent r²SCAN hybrid single point of the defect in the perfect supercell, with a search for lower electronic states, in our DFT code (576 atoms): 47 s on one H100.", "dielectric-dependent r²SCAN hybrid single point of the host alone in the perfect supercell, with a search for lower electronic states, in our DFT code (576 atoms): 41 s on one H100."]}